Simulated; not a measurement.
{"formula": "Ni14SiP", "space_group": "P4/mmm", "property": "magnetocrystalline anisotropy and orbital moments", "method": {"name": "r²SCAN with spin–orbit coupling, in the projected form, by second variation, summed by tetrahedra, without the spins' canting", "program": "dft", "known_error": "On 20 ferromagnetic metals in our tests, given their measured structures and orders, it had the measured easy direction for 16 and the anisotropy constant within a factor of two for 10, but another order can reverse its sign. r²SCAN has no unique form for spins that can tilt. On 60 random magnets with small cells, in the DFT code but with smearing, older PAW data and coarser k-meshes, the spin–orbit part in its multicollinear form, which we trust less, differed from the projected form's by a median of 21%, and had the other sign for 6."}, "notes": ["The anisotropy is for 0 K, and includes the dipolar energy. We haven't tested the orbital moments against measurements.", "An element's sites are numbered as they come in the structure.", "The remaining notes are on the crystal's structure and ground state.", "r²SCAN can give a metal moments that are too large, or that the real one lacks, and can choose the wrong order."], "structure": {"cell": {"a": 4.935, "c": 6.873}, "sites": [["Ni", "1a", 0, 0, 0], ["Ni", "1c", 0.5, 0.5, 0], ["Ni", "2e", 0, 0.5, 0.5], ["Ni", "2f", 0, 0.5, 0], ["Ni", "8r", 0.2508, 0.2508, 0.2536], ["Si", "1b", 0, 0, 0.5], ["P", "1d", 0.5, 0.5, 0.5]], "relaxed_in": "r²SCAN", "starting_structure": "a calculated one from the Alexandria database"}, "values": {"anisotropy_constant_MJ_per_m3": -0.42, "anisotropy_energy_meV_per_magnetic_atom": -0.037, "easy_plane_at_right_angles_to": "c", "direction_is_clear_of_the_k_point_error": true, "field_that_turns_it_out_of_the_plane_T": 2.1, "spin_magnetisation_T": 0.51, "orbital_moments_μB": {"spins along c": {"Ni1": 0.076, "Ni2": 0.076, "Ni3": 0.013, "Ni4": 0.045, "Ni5": 0.033}, "spins along a": {"Ni1": 0.078, "Ni2": 0.083, "Ni3": 0.019, "Ni4": 0.05, "Ni5": 0.029}}}, "ground_state": {"method": "r²SCAN", "program": "dft", "energy_above_hull_meV_per_atom": 77, "magnetic_order": "ferromagnetic"}, "notes_on_the_results": {"notes": ["Spin–orbit coupling is added to the collinear state by second variation. In r²SCAN the spin moments within atomic spheres are Ni1 0.77, Ni2 0.83, Ni3 0.33, Ni4 0.77, Ni5 0.53 μB. The magnetic atoms are taken to be those of Ni1, Ni2, Ni4 and Ni5.", "The spins lie in the plane at right angles to c. Along c they cost 0.0370 meV per magnetic atom more, so K = −0.42 MJ/m³, to within about 0.15 from the k-points and how they are summed.", "In meV per magnetic atom, the energy along a less that along c is made of −0.0088 from spin–orbit coupling in second variation with smearing, −0.0270 from removing the smearing and −0.0012 from the dipolar fields between the atoms (without a sample's shape). Half the change in each element's spin–orbit energy is Ni −0.0089, Si +0.0000, P +0.0001. That splits what two elements cause together equally between them, and would add up to the first part if second order were exact. The shares leave out what removing the smearing adds, so they are at best a rough guide to which element causes the anisotropy.", "Orbital moments are means over a site's atoms, projected on orthogonalised (Löwdin) atomic orbitals, in second variation, and positive where parallel to the atom's spin.", "As a magnet it has no easy axis, and so no magnetic hardness.", "The dipolar part is summed over the spin density of the run without spin–orbit coupling. It leaves out each atom's field on itself, taking an atom to be all the points that lie nearest to it.", "In its projected form, r²SCAN sees the spin density only along the direction that is being tested, so a tilt of the spins away from that direction has no exchange field. Symmetry lets the spins cant when they lie along some of these directions. The projected form leaves out the energy of that canting, which can exceed the whole anisotropy, and reverse its sign.", "By the DFT code's own check, the state without spin–orbit coupling may be unstable. No lower one was sought, and it could have another anisotropy.", "The finest k-mesh has 5,832 points. The directions' energies are summed on it by tetrahedra, which have no smearing but converge more slowly with the k-mesh. The density, the spin and orbital moments and the elements' shares have a Gaussian smearing of 0.1 eV. The PAW data and the cutoff, of 528 eV, are the defaults of the DFT code."]}, "run_times": {"this_property": ["r²SCAN single point (16 atoms, 216 k-points, spin-polarised): 36 s on 8 vCPUs (Intel Xeon).", "NumPy and SciPy, dipolar sum over the spin density: 9 s on 8 vCPUs (Intel Xeon).", "r²SCAN single point with force-theorem magnetic anisotropy, continued from the converged state, 2 runs (16 atoms, 216 k-points, spin-polarised): 6.1 min (1,728-point k-mesh for the non-self-consistent bands) and 15 min (5,832-point k-mesh for the non-self-consistent bands) on 8 vCPUs (Intel Xeon).", "Together these used 2.9 vCPU-hours."]}}